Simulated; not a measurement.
{"formula": "C16H24MgN2O8", "space_group": "P-1", "property": "electric field gradients and quadrupole couplings", "method": {"name": "r²SCAN+rVV10", "program": "dft", "known_error": "In our tests on 74 crystals, 83 quadrupole couplings of various elements lay typically 10% from the measured ones, and within 25% four times in five, though small ones can be far off."}, "notes": ["The gradients are for atoms at rest. Vzz is the tensor's principal value of largest size. A coupling is the size of eQVzz/h, for the isotope's tabulated quadrupole moment Q (Stone, IAEA, INDC(NDS)-0833, 2021). A site's number counts its element's sites in the structure's order.", "Our tests had no ²H, and no ¹⁴N in a molecule. Where water or a CH₃, NH₃ or NH₄ group turns, a measured coupling is an average, and can be far smaller.", "The remaining notes are on the crystal's structure and ground state.", "In a crystal of molecules, the gap in r²SCAN+rVV10 was typically 35 to 45% narrower than by G₀W₀ in our tests."], "caution": "Some of these results are doubtful; see the notes after them.", "values": {"sites": {"N": {"Vzz_1e21_V_per_m2": -8.54, "asymmetry": 0.29, "Vzz_axis": "at 59° to its shortest bond (to C)", "isotope": "14N", "quadrupole_coupling_size_MHz": 4.22, "highest_NQR_line_MHz": 3.47}, "H1": {"Vzz_1e21_V_per_m2": 2.4, "asymmetry": 0.19, "isotope": "2H", "quadrupole_coupling_size_MHz": 0.166, "highest_NQR_line_MHz": 0.132}, "H2": {"Vzz_1e21_V_per_m2": 2.69, "asymmetry": 0.19, "isotope": "2H", "quadrupole_coupling_size_MHz": 0.186, "highest_NQR_line_MHz": 0.148}, "H3": {"Vzz_1e21_V_per_m2": 2.84, "asymmetry": 0.07, "isotope": "2H", "quadrupole_coupling_size_MHz": 0.196, "highest_NQR_line_MHz": 0.15}, "H4": {"Vzz_1e21_V_per_m2": 2.76, "asymmetry": 0.11, "isotope": "2H", "quadrupole_coupling_size_MHz": 0.191, "highest_NQR_line_MHz": 0.148}, "H5": {"Vzz_1e21_V_per_m2": 2.82, "asymmetry": 0.09, "isotope": "2H", "quadrupole_coupling_size_MHz": 0.195, "highest_NQR_line_MHz": 0.151}, "H6": {"Vzz_1e21_V_per_m2": 2.73, "asymmetry": 0.08, "isotope": "2H", "quadrupole_coupling_size_MHz": 0.188, "highest_NQR_line_MHz": 0.145}, "H7": {"Vzz_1e21_V_per_m2": 2.76, "asymmetry": 0.09, "isotope": "2H", "quadrupole_coupling_size_MHz": 0.191, "highest_NQR_line_MHz": 0.148}, "H8": {"Vzz_1e21_V_per_m2": 2.72, "asymmetry": 0.09, "isotope": "2H", "quadrupole_coupling_size_MHz": 0.188, "highest_NQR_line_MHz": 0.145}, "H9": {"Vzz_1e21_V_per_m2": 2.7, "asymmetry": 0.07, "isotope": "2H", "quadrupole_coupling_size_MHz": 0.187, "highest_NQR_line_MHz": 0.143}, "H10": {"Vzz_1e21_V_per_m2": 2.81, "asymmetry": 0.03, "isotope": "2H", "quadrupole_coupling_size_MHz": 0.194, "highest_NQR_line_MHz": 0.147}, "H11": {"Vzz_1e21_V_per_m2": 2.8, "asymmetry": 0.07, "isotope": "2H", "quadrupole_coupling_size_MHz": 0.193, "highest_NQR_line_MHz": 0.148}, "H12": {"Vzz_1e21_V_per_m2": 2.9, "asymmetry": 0.03, "isotope": "2H", "quadrupole_coupling_size_MHz": 0.201, "highest_NQR_line_MHz": 0.152}, "Mg": {"Vzz_1e21_V_per_m2": -0.86, "asymmetry": 0.47, "isotope": "25Mg", "quadrupole_coupling_size_MHz": 4.15, "highest_NQR_line_MHz": 1.2}, "C1": {"Vzz_1e21_V_per_m2": 2.83, "asymmetry": 0.7}, "C2": {"Vzz_1e21_V_per_m2": 4.1, "asymmetry": 0.03}, "C3": {"Vzz_1e21_V_per_m2": 3.01, "asymmetry": 0.68}, "C4": {"Vzz_1e21_V_per_m2": 4.03, "asymmetry": 0.11}, "C5": {"Vzz_1e21_V_per_m2": 3.42, "asymmetry": 0.11}, "C6": {"Vzz_1e21_V_per_m2": 3.58, "asymmetry": 0.24}, "C7": {"Vzz_1e21_V_per_m2": 3.3, "asymmetry": 0.02}, "C8": {"Vzz_1e21_V_per_m2": 3.43, "asymmetry": 0.28}, "O1": {"Vzz_1e21_V_per_m2": 15.8, "asymmetry": 0.96, "isotope": "17O", "quadrupole_coupling_size_MHz": 9.76, "highest_NQR_line_MHz": 2.6}, "O2": {"Vzz_1e21_V_per_m2": -15.6, "asymmetry": 0.95, "isotope": "17O", "quadrupole_coupling_size_MHz": 9.65, "highest_NQR_line_MHz": 2.57}, "O3": {"Vzz_1e21_V_per_m2": -12.7, "asymmetry": 0.67, "isotope": "17O", "quadrupole_coupling_size_MHz": 7.87, "highest_NQR_line_MHz": 2.2}, "O4": {"Vzz_1e21_V_per_m2": -12.6, "asymmetry": 0.45, "isotope": "17O", "quadrupole_coupling_size_MHz": 7.82, "highest_NQR_line_MHz": 2.26}}}, "structure": {"cell": {"a": 7.46, "b": 7.704, "c": 9.172, "alpha": 83.21, "beta": 74.61, "gamma": 61.66}, "sites": [["N", "2i", 0.1054, 0.1979, 0.5747], ["H", "2i", 0.0465, 0.8517, 0.2732], ["H", "2i", 0.0933, 0.7052, 0.8563], ["H", "2i", 0.0777, 0.4274, 0.6897], ["H", "2i", 0.1616, 0.3916, 0.0915], ["H", "2i", 0.1573, -0.0286, 0.443], ["H", "2i", 0.31, 0.1322, 0.0556], ["H", "2i", 0.2425, 0.2998, 0.9051], ["H", "2i", 0.3214, 0.5632, 0.1515], ["H", "2i", 0.4031, 0.6732, 0.2629], ["H", "2i", 0.3768, 0.4553, 0.5129], ["H", "2i", 0.447, 0.7072, 0.0632], ["H", "2i", 0.4587, -0.0166, 0.2525], ["Mg", "1a", 0, 0, 0], ["C", "2i", 0.1661, 0.3309, 0.5912], ["C", "2i", 0.1884, 0.2706, 0.0236], ["C", "2i", 0.208, 0.079, 0.4535], ["C", "2i", 0.3388, 0.6936, 0.1644], ["C", "2i", 0.3332, 0.347, 0.4915], ["C", "2i", 0.3616, 0.7856, 0.7389], ["C", "2i", 0.376, 0.0851, 0.3474], ["C", "2i", 0.4434, 0.2188, 0.3676], ["O", "2i", -0.0007, 0.2592, 0.0396], ["O", "2i", 0.1436, 0.8685, 0.1795], ["O", "2i", 0.2828, 0.9008, 0.8517], ["O", "2i", 0.29, 0.6802, 0.708]], "relaxed_in": "r²SCAN+rVV10", "starting_structure": "a measured one from the Crystallography Open Database"}, "ground_state": {"method": "r²SCAN+rVV10", "program": "dft", "energy_above_hull_meV_per_atom": 176, "magnetic_order": "none"}, "notes_on_the_results": {"notes": ["By Löwdin's projections, N's p orbital along the axis of Vzz holds 1.56 electrons, and the two across it 1.17 each on average. These counts move charge from anions to cations, so they compare only between sites with like neighbours, and to about 0.03 electron. In our tests such counts followed large changes of a gradient, but not always those of about 10%.", "Where the asymmetry is near 1, Vzz's sign and axis say little.", "The remaining notes are on the crystal's structure and ground state.", "Its volume ends 9% smaller than in the measured structure from which it began. The calculation leaves out thermal and zero-point expansion."]}, "run_times": {"this_property": ["r²SCAN+rVV10 single point with electric field gradients (51 atoms, 100 k-points): 12 s on 16 vCPUs (AMD EPYC).", "r²SCAN+rVV10 single point (51 atoms, 100 k-points): 28 s on 16 vCPUs (AMD EPYC).", "Together these used 11 vCPU-minutes."]}}